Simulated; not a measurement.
{"formula": "InSn4", "space_group": "Immm", "property": "plasma frequency and Fermi velocity", "method": {"name": "r²SCAN", "program": "The DFT code and BoltzTraP2 26.3.1", "known_error": "In our tests on 28 metals, its plasma frequencies missed the measured ones by 13% in the median and were mostly too high, most of all in the magnets Fe and FeSn, at 1.7 and 2.6 times the measured."}, "notes": ["BoltzTraP2 interpolated the bands from 16196 irreducible k-points. The sums over the Fermi surface are at 300 K, without spin–orbit coupling. The plasma frequency is Drude's, unscreened. All electrons are taken to have one mean free path λ, which isn't calculated. Correlations that make electrons heavier are left out.", "The remaining notes are on the crystal's structure and ground state.", "r²SCAN puts grey tin, the reference for Sn, about 0.1 eV per atom too far below white tin, the metal (against the real difference in Mehl et al., arXiv:2010.07168). So a metal's formation energy can be about 0.1 eV too high for each Sn atom, as our fit to measured intermetallics also finds, with a wide scatter. That changes its energy above the hull only where elemental Sn is a competing phase."], "values": {"plasma_frequency_eV": 9.42, "rms_fermi_velocity_1e5_m_per_s": 13.9, "resistivity_times_mean_free_path_1e-16_ohm_m2": 8.02, "lowest_plasma_frequency_eV": 8.55, "highest_plasma_frequency_eV": 10.1, "resistivity_times_mean_free_path_along_best_axis_1e-16_ohm_m2": 7.15, "resistivity_times_mean_free_path_along_worst_axis_1e-16_ohm_m2": 9.62}, "structure": {"cell": {"a": 3.26, "b": 5.099, "c": 16.404}, "sites": [["In", "2a", 0, 0, 0], ["Sn", "4i", 0, 0, 0.1971], ["Sn", "4i", 0, 0, 0.3952]], "relaxed_in": "r²SCAN", "starting_structure": "a calculated one from the Alexandria database"}, "ground_state": {"method": "r²SCAN", "program": "dft", "energy_above_hull_meV_per_atom": 193, "magnetic_order": "none"}, "notes_on_the_results": {"notes": ["The plasma frequency is 10.10 eV along a, 9.56 along b and 8.55 along c, with a root mean square of 9.42. On their own k-mesh, these sums have 0.48 states per eV and atom at the Fermi level.", "The resistivity times λ is 7.15 × 10⁻¹⁶ Ω m² along a, 7.69 along b and 9.62 along c, with a harmonic mean of 8.02.", "The remaining notes are on the crystal's structure and ground state.", "Another structure of this formula, one from the Materials Project in space group Cmmm, lies 87 meV per atom below the crystal."]}, "run_times": {"this_property": ["r²SCAN single point with band energies, 2 runs (5 atoms, 336 k-points): 12 s (bands at 103 k-points) and 20 s (bands at 268 k-points) on 4 vCPUs (AMD EPYC).", "r²SCAN single point with band energies, 14 runs (5 atoms, 336 k-points): from 8 s (bands at 320 k-points) to 26 s (bands at 3,239 k-points) on 16 vCPUs (AMD EPYC), summing to 4.1 min.", "BoltzTraP2, band interpolation and Boltzmann transport, 4 runs (5 atoms, 5 bands): from 9 s (103 irreducible k-points) to 29 s (1,855 irreducible k-points) on 4 vCPUs (Intel Xeon), summing to 63 s.", "BoltzTraP2, band interpolation and Boltzmann transport, 2 runs (5 atoms, 5 bands): 1.9 min (5,741 irreducible k-points) and 18 min (16,196 irreducible k-points) on 32 vCPUs.", "Together these used 12 vCPU-hours."]}}